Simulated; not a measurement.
{"reaction": "[In(H₂O)₆]³⁺ + C₃H₁₀N₂ ⇌ [In(C₃H₁₁N₂)(OH)(H₂O)₄]³⁺ + H₂O", "what": "Binding of C₃H₁₀N₂, to give In(III) with 1 × 1,3-diaminopropane, at a net charge of +3", "ligand": {"name": "1,3-diaminopropane", "as_a_neutral_molecule": "C₃H₁₀N₂", "SMILES_without_its_movable_protons,_and_with_its_donors_numbered": "[NH2:1]CCC[NH2:2]"}, "about": "An equilibrium in water at 25 °C and infinite dilution, of the sort that decides what wet etches, cleans and polishes dissolve and keep in solution. A complex here has one central atom, and is given in its lowest form found, with whatever number of bound waters that has. Ions and ligands are crossed to fill series, so many of these species would really precipitate, polymerise or react further, or form too slowly to be seen, and none of that is considered.", "series": ["Binding of C₃H₁₀N₂, to give M(III) with 1 × 1,3-diaminopropane, at a net charge of +3", "Binding of L, with a charge of 0, to give In(III) with 1 × L, at a net charge of +3", "Binding of C₃H₁₀N₂, to give In(III) with n × 1,3-diaminopropane, at a net charge of +3"], "method": {"solvent": "There are two models of the water, both inside a continuum. The fuller one gives each solute 12 explicit outer waters, beyond any that are bound to its centre. The other has no outer waters. The continuum has no hydrogen bonds, and hydrates small or highly charged ions too weakly, so without outer waters a reaction that neutralises charge is often too favourable by many powers of ten.", "structures": "The learned potential OrbMol-v2, with a cheap continuum and corrections from DFT, searched the number of bound waters, the donors, the protons' places, the shape and the conformation. The lowest forms were then relaxed in B3LYP-D4 by PySCF, in C-PCM water with SMD's radii, with def2-SVP on H to F, def2-TZVP on heavier atoms (less the main groups' f functions), and diffuse functions on N, chalcogens and halogens. They were ranked by their free energy in ωB97M-V, the main method, less 8 kJ/mol for each bound water, which is our estimate of its gain from outer waters. The lowest was given outer waters, as were any close second and any likely form with one or two more bound waters, which may last only among outer ones. The lowest of those was then taken, by that method and the potential's vibrations, or by DFT's own where those were in doubt. It's used in every method. The model with no outer waters uses the form from which that cluster was begun, which needn't be its own lowest. Except under its clusters, a species is described below as it is with no outer waters.", "outer_waters": "The learned potential searched about 250 arrangements of the outer waters on that form, and B3LYP-D4 relaxed the whole of the likeliest cluster in which the solute keeps its protons and ligands. Its vibrations are from one-sided differences of DFT's forces, less the potential's estimate of their anharmonic error. A solute X has the chemical potential of X(H₂O)₁₂, less that of (H₂O)₁₂ at a twelfth of the liquid's concentration. One minimum so stands for the liquid's many arrangements. Bound waters may come off as it relaxes, which leaves more than 12 outer ones, and those further ones are subtracted at water's own chemical potential. The solute's conformation isn't searched again among the waters, so it may keep an inner hydrogen bond that they would really open. A free ligand, or an ion with only water's ligands, usually has the mean of two or three independent searches. Any CCSD(T) value with outer waters is ωB97M-V's, plus what CCSD(T) changes in the reaction without them, in which each proton is for this counted as H₃O⁺ less H₂O. There is none if a species has another form among the waters.", "free_energies": "All methods share the terms for nuclear motion: a rigid rotor with B3LYP-D4's unscaled harmonic vibrations, from differences of its forces, with Grimme's free-rotor entropy for modes under about 100 cm⁻¹. Small imaginary wavenumbers, which waters' nearly free turns often give, count as real. The terms include the spin's multiplicity and the symmetry number, which for a complex and its clusters is that of its donors on the nearest ideal polyhedron, halved if it's chiral and its ligand isn't. A linear complex has the whole molecule's, if that is larger. Other forms, conformers and orbital degeneracy aren't counted. Solutes are at 1 mol/L, and water is the pure liquid.", "energies": "Final energies are single points by PySCF, in the def2-TZVPD basis with density fitting, in SMD's continuum of water at 25 °C, with SMD18's radii for Br and I and at least 2 Å for each metal. Elements past Kr have def2's scalar-relativistic core potentials, and there is no other relativity, no spin–orbit coupling and no counterpoise correction. The second continuum is C-PCM, with 1.2 times the van der Waals radii (1.32 Å for H, and at least 2.4 Å for metals) and no surface tensions. The values in a vacuum are on the same structures. There most ions with two or more negative charges don't bind their last electrons, which only the basis holds in. CCSD(T) is a composite estimate of its basis limit in a vacuum, with ωB97M-V's solvation energy added: Hartree–Fock in quadruple zeta, MP2's correlation extrapolated from triple and quadruple zeta (both by PySCF), and Psi4's DLPNO-CCSD(T) less its local MP2 in triple zeta, with its normal cut-offs, but for a tight one on pairs and looser ones on triples. The bases are jun-cc-pV(n+d)Z for H, B to F and Al to Cl, cc-pwCVnZ for the d block, and aug-cc-pwCVnZ less its highest diffuse shell for the heavier p block, with core potentials from Cu on. The d block's outer cores and the heavier p block's d shells are correlated, and other cores are frozen. On 14 small reactions of ours, the local approximation was 0.014 eV (0.6% of their mean size) from canonical CCSD(T) on average, and at most 0.04 eV (3%), and bound every complex a little too weakly.", "water": "With outer waters, a water molecule's chemical potential is the step from (H₂O)₁₂ to (H₂O)₁₃, by the means of about 16 searches of each. Without them, it's that of one molecule in the continuum, at 55.34 mol/L.", "properties": "Charges, spins and Wiberg's bond orders are of ωB97M-V's orbitals in SMD, in intrinsic atomic orbitals that are built on the free atoms' Hartree–Fock orbitals. The frontier levels are that calculation's too, where the lowest empty one is often a diffuse state, and the dipole is about the centre of mass.", "tests": "Of 464 species that were searched again with twice the starts, 13 came out over 14 kJ/mol lower with outer waters, which is 2.5 powers of ten in a constant, and 13 as much higher. The largest fall was 25 kJ/mol. Of 925 searches of outer waters on ions that had several, 1 ended over 25 kJ/mol above their middle one, or the lower of two. Such a stray is left out, but wouldn't be noticed in a complex with a ligand, which nearly always has only one. In 189 reactions with no outer waters, ωB97M-V/def2-QZVPPD was 2.9 kJ/mol from the main method on average (4.2% of their free energies' mean size). In 189 reactions with no outer waters, ωB97M-V by Psi4 was 0.9 kJ/mol from the main method on average (1.3% of their free energies' mean size).", "runs": "The runs below include those on rival forms, whose warnings needn't apply to the forms that are used."}, "results": [{"model": "with 12 outer waters", "equation": "[In(H₂O)₆]³⁺ + C₃H₁₀N₂ ⇌ [In(C₃H₁₁N₂)(OH)(H₂O)₄]³⁺ + H₂O", "known_error": "Against 553 binding constants that were measured, or follow from measured constants, ωB97M-V's values with 12 outer waters were 2.5 powers of ten off on average (50% of their mean size), with a mean error of +1.8. The other methods' average misses were: PBE0-D3(BJ) 3.3, r²SCAN-D4 2.9, CCSD(T) 2.5 (on 131). Between like-charged cases that differ only in the ion or the ligand, the 2741 changes were off by 67% of their measured mean size, and 92% of the 1754 of a power of ten or more had the right sign. Within one oxidation state, the 2708 changes were off by 67% of their measured mean size, and 92% of the 1736 of a power of ten or more had the right sign. The check of ωB97M-V, whose marks were 2 powers of ten, 50% and 85%, was missed. For the 172 with a ligand that we class, like this one, as binding by two donors, the mean error was +2.3, with a standard deviation of 1.8. For the 17 with this ion, the mean error was +0.4, with a standard deviation of 2.4. For the 2 with this ligand, the mean error was +3.4. Too few have this case's charges to give an error for those.", "scatter": "Independent searches of one solute's outer waters scatter by about 6 kJ/mol, which here is a standard deviation of about 1.4 in the value.", "log₁₀ K of binding": {"ωB97M-V": 12.2, "PBE0-D3(BJ)": 13.1, "r²SCAN-D4": 12.2, "CCSD(T)": 12.8}, "agreement": "The 4 methods agree in sign, and span 0.9, or 7% of ωB97M-V's value. They share the structures and the model of the water, whose errors aren't in that spread."}, {"model": "with no outer waters", "equation": "[In(H₂O)₆]³⁺ + C₃H₁₀N₂ ⇌ [In(C₃H₁₁N₂)(OH)(H₂O)₄]³⁺ + H₂O", "known_error": "Against 553 binding constants that were measured, or follow from measured constants, ωB97M-V's values with no outer waters were 9.3 powers of ten off on average (185% of their mean size), with a mean error of +9.3. The other methods' average misses were: PBE0-D3(BJ) 10.0, r²SCAN-D4 10.1, LC-ωPBE-D3(BJ) 10.4, CCSD(T) 9.1 (on 188). Between like-charged cases that differ only in the ion or the ligand, the 2741 changes were off by 121% of their measured mean size, and 93% of the 1754 of a power of ten or more had the right sign. Within one oxidation state, the 2708 changes were off by 120% of their measured mean size, and 93% of the 1736 of a power of ten or more had the right sign. The check of ωB97M-V, whose marks were 2 powers of ten, 50% and 85%, was missed. For the 172 with a ligand that we class, like this one, as binding by two donors, the mean error was +9.8, with a standard deviation of 4.6. For the 17 with this ion, the mean error was +11.2, with a standard deviation of 5.1. For the 2 with this ligand, the mean error was +6.6. Too few have this case's charges to give an error for those.", "log₁₀ K of binding": {"ωB97M-V": 14.8, "PBE0-D3(BJ)": 16.9, "r²SCAN-D4": 16.2, "LC-ωPBE-D3(BJ)": 16.6, "CCSD(T)": 15.3}, "agreement": "The 5 methods agree in sign, and span 2.1, or 14% of ωB97M-V's value. They share the structures and the model of the water, whose errors aren't in that spread.", "in_another_continuum": {"ωB97M-V in C-PCM": 21.1}}], "free_energy's_parts_kJ_per_mol": {"ωB97M-V energy in a vacuum": -357.8, "ωB97M-V SMD solvation": 239.3, "B3LYP-D4 nuclear motion, with spin and symmetry": 34.3, "total with no outer waters": -84.2, "ωB97M-V change to the model with outer waters": 14.6, "total with 12 outer waters": -69.7}, "species": [{"species": "[In(H₂O)₆]³⁺", "spin": "singlet", "coordination_number": 6, "shape": "octahedral", "bonds_to_the_centre": [{"donor": "H₂O", "B3LYP-D4_lengths_Å": [2.191, 2.192, 2.193, 2.193, 2.197, 2.199], "ωB97M-V_bond_orders": [0.33, 0.33, 0.33, 0.33, 0.33, 0.33]}], "ωB97M-V_charges_e": {"In": 1.79, "H₂O, on average": 0.2}, "most_positive_proton": {"on": "O", "ωB97M-V_charge_e": 0.451, "B3LYP-D4_bond_length_Å": 0.974}, "ωB97M-V_levels_eV": {"highest filled": -13.05, "lowest empty": -0.287}, "ωB97M-V_dipole_D": 6.04, "ωB97M-V_SMD_solvation_energy_kJ_per_mol": -1974.4, "CCSD_T1_diagnostic": 0.0109, "B3LYP-D4_zero_point_energy_kJ_per_mol": 389.9, "symmetry_number": 24, "searched": {"relaxations by the learned potential": 264, "constitutions ranked by DFT": 9, "forms that DFT began to relax": 6}, "other_forms": [{"form": "[In(H₂O)₇]³⁺", "spin": "singlet", "shape": "capped trigonal prismatic", "donors": {"H₂O": 7}, "free_energy_above_it_with_no_outer_waters_kJ_per_mol": {"ωB97M-V": 15.3, "PBE0-D3(BJ)": 21.7, "r²SCAN-D4": 11.4, "LC-ωPBE-D3(BJ)": 23.9}}, {"form": "[In(H₂O)₈]³⁺", "spin": "singlet", "shape": "square antiprismatic", "donors": {"H₂O": 8}, "free_energy_above_it_with_no_outer_waters_kJ_per_mol": {"ωB97M-V": 23.5, "PBE0-D3(BJ)": 35.5, "r²SCAN-D4": 18.6, "LC-ωPBE-D3(BJ)": 40.1}}], "forms_compared_with_outer_waters": {"about": "Each is from its own search, and as DFT left it. Their free energies are by ωB97M-V and the learned potential's vibrations, and are unsure by about 10 kJ/mol. ", "forms": [{"form": "[In(H₂O)₆]³⁺", "spin": "singlet", "shape": "octahedral", "donors": {"H₂O": 6}, "free_energy_kJ_per_mol": 0}, {"form": "[In(H₂O)₈]³⁺", "spin": "singlet", "shape": "dodecahedral", "donors": {"H₂O": 8}}]}, "its_clusters_with_outer_waters": [{"hydrogen_bonds_given_to_the_outer_waters": 12, "hydrogen_bonds_taken_from_them": 3, "ωB97M-V_charge_on_them_e": 0.91, "B3LYP-D4_bonds_to_the_centre_Å": {"H₂O": [2.196, 2.199, 2.2, 2.203, 2.204, 2.215]}, "ωB97M-V_chemical_potential_less_that_with_no_outer_waters_kJ_per_mol": -68.6}, {"hydrogen_bonds_given_to_the_outer_waters": 12, "hydrogen_bonds_taken_from_them": 2, "ωB97M-V_charge_on_them_e": 0.98, "B3LYP-D4_bonds_to_the_centre_Å": {"H₂O": [2.168, 2.185, 2.198, 2.198, 2.219, 2.233]}, "ωB97M-V_chemical_potential_less_that_with_no_outer_waters_kJ_per_mol": -74.7}]}, {"species": "C₃H₁₀N₂", "spin": "singlet", "most_positive_proton": {"on": "N", "ωB97M-V_charge_e": 0.289, "B3LYP-D4_bond_length_Å": 1.022}, "ωB97M-V_most_negative_donor's_charge_e": -0.72, "ωB97M-V_levels_eV": {"highest filled": -8.864, "lowest empty": 1.436}, "ωB97M-V_dipole_D": 2.44, "ωB97M-V_SMD_solvation_energy_kJ_per_mol": -39.0, "CCSD_T1_diagnostic": 0.009, "B3LYP-D4_zero_point_energy_kJ_per_mol": 362.8, "symmetry_number": 2, "searched": {"relaxations by the learned potential": 132, "constitutions ranked by DFT": 1, "forms that DFT began to relax": 5}, "its_clusters_with_outer_waters": [{"hydrogen_bonds_given_to_the_outer_waters": 0, "hydrogen_bonds_taken_from_them": 2, "ωB97M-V_charge_on_them_e": -0.26, "ωB97M-V_chemical_potential_less_that_with_no_outer_waters_kJ_per_mol": 13.5}, {"hydrogen_bonds_given_to_the_outer_waters": 0, "hydrogen_bonds_taken_from_them": 2, "ωB97M-V_charge_on_them_e": -0.23, "ωB97M-V_chemical_potential_less_that_with_no_outer_waters_kJ_per_mol": 12.5}, {"hydrogen_bonds_given_to_the_outer_waters": 1, "hydrogen_bonds_taken_from_them": 2, "ωB97M-V_charge_on_them_e": -0.23, "ωB97M-V_chemical_potential_less_that_with_no_outer_waters_kJ_per_mol": 10.0}]}, {"species": "[In(C₃H₁₁N₂)(OH)(H₂O)₄]³⁺", "spin": "singlet", "coordination_number": 6, "shape": "octahedral", "opposite_each_other": ["H₂O and H₂O", "H₂O and OH", "H₂O and amine N of C₃H₁₁N₂"], "bonds_to_the_centre": [{"donor": "amine N of C₃H₁₁N₂", "B3LYP-D4_lengths_Å": [2.233], "ωB97M-V_bond_orders": [0.4]}, {"donor": "OH", "B3LYP-D4_lengths_Å": [2.072], "ωB97M-V_bond_orders": [0.55]}, {"donor": "H₂O", "B3LYP-D4_lengths_Å": [2.256, 2.263, 2.264, 2.265], "ωB97M-V_bond_orders": [0.29, 0.28, 0.28, 0.28]}], "ωB97M-V_charges_e": {"In": 1.65, "C₃H₁₁N₂": 1.18, "OH": -0.53, "H₂O, on average": 0.18}, "the_ligands'_movable_protons_are_on": {"amine N": 1}, "most_positive_proton": {"on": "O", "ωB97M-V_charge_e": 0.441, "B3LYP-D4_bond_length_Å": 0.973}, "ωB97M-V_levels_eV": {"highest filled": -11.175, "lowest empty": -0.01}, "ωB97M-V_dipole_D": 6.47, "ωB97M-V_SMD_solvation_energy_kJ_per_mol": -1743.4, "CCSD_T1_diagnostic": 0.0109, "B3LYP-D4_zero_point_energy_kJ_per_mol": 706.6, "symmetry_number": 1, "searched": {"relaxations by the learned potential": 176, "constitutions ranked by DFT": 12, "forms that DFT began to relax": 9}, "other_forms": [{"form": "[In(C₃H₁₀N₂)(H₂O)₄]³⁺", "spin": "singlet", "shape": "octahedral", "donors": {"amine N of C₃H₁₀N₂": 2, "H₂O": 4}, "free_energy_above_it_with_no_outer_waters_kJ_per_mol": {"ωB97M-V": -14.2, "PBE0-D3(BJ)": -11.5, "r²SCAN-D4": -5.8, "LC-ωPBE-D3(BJ)": -16.1}}, {"form": "[In(C₃H₁₁N₂)(OH)(H₂O)₅]³⁺", "spin": "singlet", "shape": "pentagonal bipyramidal", "donors": {"amine N of C₃H₁₁N₂": 1, "H₂O": 5, "OH": 1}, "the_ligands'_movable_protons_are_on": {"amine N": 1}, "free_energy_above_it_with_no_outer_waters_kJ_per_mol": {"ωB97M-V": 26.5, "PBE0-D3(BJ)": 32.7, "r²SCAN-D4": 24.5, "LC-ωPBE-D3(BJ)": 34.7}}], "B3LYP-D4_harmonic_wavenumbers_cm⁻¹": "59 66 72 81 98 105 106 118 123 136 143 144 151 160 175 226 235 278 284 290 296 300 333 357 380 414 434 459 467 481 499 504 520 615 622 629 634 643 782 817 833 922 966 997 1039 1101 1115 1126 1186 1232 1294 1316 1344 1385 1424 1429 1429 1476 1478 1531 1577 1580 1582 1587 1587 1599 1642 2630 3048 3076 3096 3110 3129 3175 3449 3454 3512 3516 3724 3726 3729 3732 3798 3799 3800 3805 3806", "B3LYP-D4_atoms_Å": "In 0.000 0.000 0.000; N 0.890 -1.668 -1.188; C 0.340 -3.048 -1.019; C 1.105 -3.890 -0.001; C 1.150 -3.410 1.444; N -0.205 -3.304 2.062; H 0.746 -1.375 -2.159; H 1.909 -1.678 -1.062; H -0.724 -2.964 -0.758; H 0.396 -3.559 -1.991; H 0.670 -4.903 -0.029; H 2.151 -3.993 -0.334; H 1.734 -4.120 2.045; H 1.619 -2.422 1.539; H -0.130 -3.186 3.079; H -0.763 -4.151 1.899; O -1.368 -1.088 1.112; O 1.325 1.330 -1.265; O -1.517 0.510 -1.603; O -0.646 2.004 0.830; O 1.636 0.205 1.540; H -0.740 -2.451 1.688; H -1.740 -0.543 1.822; H 1.200 2.279 -1.093; H 2.280 1.168 -1.168; H -2.192 -0.177 -1.738; H -1.144 0.693 -2.483; H -0.295 2.198 1.716; H -1.611 2.108 0.898; H 2.496 -0.162 1.271; H 1.424 -0.219 2.390", "forms_compared_with_outer_waters": {"about": "Each is from its own search, and as DFT left it. Their free energies are by ωB97M-V and the learned potential's vibrations, and are unsure by about 10 kJ/mol. ", "forms": [{"form": "[In(C₃H₁₁N₂)(OH)(H₂O)₄]³⁺", "spin": "singlet", "shape": "octahedral", "donors": {"amine N of C₃H₁₁N₂": 1, "OH": 1, "H₂O": 4}, "the_ligands'_movable_protons_are_on": {"amine N": 1}, "free_energy_kJ_per_mol": 0}, {"form": "[In(C₃H₁₀N₂)(H₂O)₄]³⁺", "spin": "singlet", "shape": "octahedral", "donors": {"amine N of C₃H₁₀N₂": 2, "H₂O": 4}, "free_energy_kJ_per_mol": 6}, {"form": "[In(C₃H₁₁N₂)(OH)(H₂O)₅]³⁺", "spin": "singlet", "shape": "pentagonal bipyramidal", "donors": {"amine N of C₃H₁₁N₂": 1, "H₂O": 5, "OH": 1}, "the_ligands'_movable_protons_are_on": {"amine N": 1}, "free_energy_kJ_per_mol": 37}]}, "its_clusters_with_outer_waters": [{"hydrogen_bonds_given_to_the_outer_waters": 11, "hydrogen_bonds_taken_from_them": 2, "ωB97M-V_charge_on_them_e": 0.67, "B3LYP-D4_bonds_to_the_centre_Å": {"amine N of C₃H₁₁N₂": [2.244], "OH": [2.1], "H₂O": [2.22, 2.223, 2.257, 2.267]}, "ωB97M-V_chemical_potential_less_that_with_no_outer_waters_kJ_per_mol": -54.1}], "the_first_cluster's_B3LYP-D4_atoms_Å": "In 0.000 0.000 0.000; N 1.086 -1.639 -1.081; C 0.539 -3.023 -1.003; C 1.264 -3.903 0.014; C 1.318 -3.411 1.456; N -0.025 -3.279 2.086; H 1.079 -1.316 -2.062; H 2.073 -1.633 -0.807; H -0.535 -2.961 -0.777; H 0.632 -3.496 -1.992; H 0.797 -4.901 -0.014; H 2.309 -4.038 -0.311; H 1.899 -4.119 2.063; H 1.797 -2.428 1.536; H 0.077 -3.034 3.090; H -0.556 -4.156 2.029; O -1.385 -1.223 0.998; O 1.581 1.306 -0.966; O -1.320 0.155 -1.778; O -0.861 1.979 0.660; O 1.357 -0.033 1.760; H -0.602 -2.498 1.638; H -1.804 -0.753 1.746; H 1.196 2.176 -1.234; H 2.290 1.521 -0.305; H -2.289 0.269 -1.601; H -1.058 0.793 -2.493; H -0.492 2.318 1.521; H -1.851 1.954 0.780; H 2.101 0.617 1.694; H 0.861 0.126 2.612; O -0.360 1.844 -3.631; H -0.220 2.605 -3.023; H -0.937 2.162 -4.342; O -3.460 -2.274 -0.248; H -4.040 -2.636 0.437; H -2.655 -1.920 0.242; O 0.441 -2.322 4.808; H -0.108 -2.679 5.524; H 1.355 -2.482 5.093; O -0.087 0.282 3.990; H -1.032 0.232 3.715; H 0.111 -0.587 4.408; O 1.137 -0.564 -3.871; H 0.713 0.318 -3.831; H 2.056 -0.385 -4.122; O 3.270 1.754 1.101; H 3.118 2.624 1.561; H 4.222 1.579 1.129; O 2.577 3.981 2.428; H 2.432 4.758 1.868; H 1.674 3.668 2.676; O -2.697 0.209 3.096; H -3.112 0.819 2.442; H -3.424 -0.238 3.553; O -3.503 1.784 1.013; H -3.804 1.256 0.229; H -4.053 2.582 1.042; O 0.112 2.886 3.019; H 0.160 2.069 3.560; H -0.513 3.467 3.481; O 0.062 3.505 -1.490; H -0.419 3.194 -0.691; H 0.317 4.425 -1.325; O -3.941 0.202 -1.121; H -3.939 -0.753 -0.832; H -4.638 0.294 -1.788"}], "run_times": ["a search by a learned potential (OrbMol-v2, with a cheap continuum), with single points by B3LYP-D4 in C-PCM water in PySCF, 3 runs (3 to 25 atoms): 18 to 179 s each on 8 vCPUs (AMD EPYC).", "relaxation of the likeliest forms by B3LYP-D4 in C-PCM water, in PySCF, 2 runs (19 to 25 atoms): 99 to 591 s each on 8 vCPUs (AMD EPYC, Intel Xeon).", "a search by a learned potential (OrbMol-v2, with a cheap continuum), with single points and forces by B3LYP-D4 in C-PCM water in PySCF, 2 runs (25 to 34 atoms): 411 to 879 s each on 8 vCPUs (AMD EPYC).", "relaxation of the likeliest forms by B3LYP-D4 in C-PCM water, in PySCF, 2 runs (3 to 15 atoms): 17 to 188 s each on 4 vCPUs (AMD EPYC).", "vibrations by B3LYP-D4 in C-PCM water, in PySCF, 2 runs (3 to 15 atoms): 5 to 231 s each on 4 vCPUs (AMD EPYC).", "def2-TZVPD single points in PySCF, in four functionals in SMD water, and in ωB97M-V also in C-PCM and a vacuum, 12 runs (3 to 31 atoms): 11 to 1,286 s each on 4 vCPUs (AMD EPYC, Intel Xeon).", "vibrations by B3LYP-D4 in C-PCM water, in PySCF, 6 runs (19 to 34 atoms): 238 to 1,816 s each on 16 vCPUs (AMD EPYC, Intel Xeon).", "a search of outer waters by a learned potential (OrbMol-v2, with a cheap continuum), 10 runs (51 to 70 atoms): 778 to 1,348 s each on 32 vCPUs (AMD EPYC, Intel Xeon).", "relaxation with outer waters by B3LYP-D4 in C-PCM water, in PySCF, 8 runs (51 to 64 atoms): 582 to 1,228 s each on 16 vCPUs (AMD EPYC, Intel Xeon).", "def2-TZVPD single points in PySCF, in three functionals in SMD water, 5 runs (51 to 55 atoms): 637 to 1,727 s each on 16 vCPUs (AMD EPYC, Intel Xeon).", "def2-TZVPD single points in PySCF, in three functionals in SMD water, 5 runs (61 to 70 atoms): 846 to 1,182 s each on 32 vCPUs (AMD EPYC, Intel Xeon).", "vibrations with outer waters by B3LYP-D4 in C-PCM water, in PySCF, 11 runs (51 to 67 atoms): 1,533 to 4,344 s each on 32 vCPUs (AMD EPYC, Intel Xeon).", "relaxation of the likeliest forms by B3LYP-D4 in C-PCM water, in PySCF (34 atoms): 1,183 s on 16 vCPUs (AMD EPYC).", "def2-TZVPD single points in PySCF, in four functionals in SMD water, and in ωB97M-V also in C-PCM and a vacuum (34 atoms): 746 s on 8 vCPUs (AMD EPYC).", "a search for forms with more bound waters by a learned potential (OrbMol-v2, with a cheap continuum), with single points by B3LYP-D4 in C-PCM water in PySCF (34 atoms): 109 s on 8 vCPUs (AMD EPYC).", "relaxation with outer waters by B3LYP-D4 in C-PCM water, in PySCF, 2 runs (67 to 70 atoms): 811 to 1,100 s each on 32 vCPUs (AMD EPYC, Intel Xeon)."]}